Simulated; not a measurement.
{"formula": "Ga2TeSeS", "space_group": "Cc", "property": "band gap", "method": {"name": "HSE06, without phonons or spin–orbit coupling, but for the values that name the coupling", "program": "dft", "known_error": "In our tests on 150 semiconductors to which it gave 1 to 4 eV, HSE06 missed the measured gap by 0.3 eV on average, and was up to about 1 eV too narrow in ionic ones."}, "notes": ["The change that spin–orbit coupling makes to the gap is from HSE06 made self-consistent with it.", "In our tests on 16 gaps under 4 eV, HSE06 with the coupling was 0.2 eV narrower than measured on average, and it can be 1 eV narrower in an ionic crystal."], "structure": {"cell": {"a": 11.988, "b": 6.655, "c": 7.566, "beta": 120.22}, "sites": [["Ga", "4a", 0, 0.0626, 0], ["Ga", "4a", 0.1487, 0.3997, 0.4877], ["Te", "4a", 0.3522, 0.3692, 0.1042], ["Se", "4a", 0.0201, 0.414, 0.112], ["S", "4a", 0.1892, 0.0902, 0.6132]], "relaxed_in": "r²SCAN+rVV10", "starting_structure": "a calculated one from the Open Quantum Materials Database"}, "values": {"band_gap_eV": 2.38, "gap_type": "direct", "valence_top_at": "Γ", "conduction_bottom_at": "Γ", "least_direct_gap_eV": 2.38, "band_gap_with_spin_orbit_eV": 2.21, "least_direct_gap_with_spin_orbit_eV": 2.21}, "ground_state": {"method": "r²SCAN+rVV10", "program": "dft", "energy_above_hull_meV_per_atom": 40, "band_gap_eV": 1.89, "band_gap_with_spin_orbit_eV": 1.74, "magnetic_order": "none"}, "run_times": {"this_property": ["HSE06 single point with band energies (10 atoms, 36 k-points, bands at 6 k-points): 27 s on 16 vCPUs (AMD EPYC).", "HSE06 single point (10 atoms, 16 k-points): 11 s on 16 vCPUs (AMD EPYC).", "HSE06+SOC single point (10 atoms, 16 k-points): 52 s on 16 vCPUs (AMD EPYC).", "Together these used 24 vCPU-minutes."]}}